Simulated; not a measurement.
{"formula": "MoFeRh2", "space_group": "I4/mmm", "property": "magnetic moments under pressure", "method": {"name": "r²SCAN, from cells of slightly less and more volume with the shape and atoms relaxed, at 0 K", "program": "dft", "known_error": "In our tests of r²SCAN on three strongly magnetic metals, the net moment's fall with pressure was within 12% of the measured one in two of them, but three times too small in YFe₂, and in 29 crystals whose d ln m/d ln V was 1 or more, another meta-GGA found no magnetic order in half, and typically differed by a factor of two in the rest."}, "notes": ["The remaining notes are on the crystal's structure and ground state.", "r²SCAN puts the magnetic metals Cr, Fe and Co too low in energy beside many of their compounds, so one that has been made can seem unstable, most of all where that element is among its competing phases.", "r²SCAN can give a metal moments that are too large, or that the real one lacks, and can choose the wrong order."], "caution": "The crystal's structure or ground state is in some doubt; see the notes after the results.", "structure": {"cell": {"a": 3.846, "c": 7.454}, "sites": [["Mo", "2a", 0, 0, 0], ["Fe", "2b", 0, 0, 0.5], ["Rh", "4d", 0, 0.5, 0.25]], "relaxed_in": "r²SCAN", "starting_structure": "a calculated one from the Alexandria database"}, "values": {"log_moment_slope_with_log_volume": 1.08, "hydrostatic_bulk_modulus_GPa": 247}, "ground_state": {"method": "r²SCAN", "program": "dft", "energy_above_hull_meV_per_atom": 62, "magnetic_order": "ferromagnetic", "kind_of_order_is_decided_in_this_method": false}, "notes_on_the_results": {"notes": ["With 2% less and more volume (steps of 0.02 in ln V), and the shape and atoms relaxed, in the same magnetic order, the pressure changes by +5.18 and −4.71 GPa, which is a bulk modulus of 247 GPa. Each 1% of volume changes a by 0.37% and c by 0.25%.", "The integral of the spin density's size, which is 1.00 μB per atom, changes by −2.17% when squeezed and by +2.16% when stretched, so d ln m/d ln V is 1.08. The net moment changes by −0.028 and +0.027 μB per formula unit.", "The remaining notes are on the crystal's structure and ground state.", "The magnetic order is undecided, since the lowest states are too close to rank with confidence."]}, "run_times": {"this_property": ["r²SCAN relaxation in a fixed cell, 5 runs (4 atoms, 3,888 k-points, spin-polarised, 1 step): 8 to 14 s each on 16 vCPUs, summing to 52 s."]}}